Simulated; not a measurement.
{"formula": "CsKPtF6", "space_group": "P-31c", "property": "band gap", "method": {"name": "HSE06, without phonons or spin–orbit coupling, but for the values that name the coupling", "program": "dft", "known_error": "We have no test on such crystals, and in our tests on nine compounds of Pd, Pt or Ir without moments, none an oxide, fluoride or chloride, HSE06 missed the measured gap by 0.3 eV on average, either way."}, "notes": ["If this gap lies between the filled and the empty d levels of Pt, excitations within that shell can absorb light far below it.", "The change that spin–orbit coupling makes to the gap is from HSE06 made self-consistent with it."], "structure": {"cell": {"a": 6.345, "c": 11.461}, "sites": [["Cs", "2b", 0, 0, 0], ["K", "2c", "1/3", "2/3", 0.25], ["Pt", "2d", "2/3", "1/3", 0.25], ["F", "12i", 0.0798, 0.4154, 0.6533]], "relaxed_in": "r²SCAN", "starting_structure": "a calculated one from the Alexandria database"}, "values": {"band_gap_eV": 5.15, "gap_type": "direct", "valence_top_at": "Γ", "conduction_bottom_at": "Γ", "least_direct_gap_eV": 5.15, "band_gap_with_spin_orbit_eV": 4.83, "least_direct_gap_with_spin_orbit_eV": 4.83}, "ground_state": {"method": "r²SCAN", "program": "dft", "energy_above_hull_meV_per_atom": 48, "band_gap_eV": 3.45, "band_gap_with_spin_orbit_eV": 3.13, "magnetic_order": "none"}, "notes_on_the_results": {"notes": ["The conduction bands are as low at M, to within 0.01 eV."]}, "run_times": {"this_property": ["HSE06 single point with band energies (18 atoms, 18 k-points, bands at 6 k-points): 38 s on 16 vCPUs (Intel Xeon).", "HSE06 single point (18 atoms, 12 k-points): 12 s on 16 vCPUs (Intel Xeon).", "HSE06+SOC single point (18 atoms, 12 k-points): 3.0 min on 16 vCPUs (Intel Xeon).", "Together these used 61 vCPU-minutes."]}}